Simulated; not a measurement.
{"formula": "CsScP2Se7", "space_group": "C2", "property": "effective masses", "method": {"name": "r²SCAN+rVV10 without spin–orbit coupling or phonons, as the bare bands' conductivity masses, averaged over each edge's carriers at 300 K", "program": "The DFT code and BoltzTraP2 26.3.1", "known_error": "In our tests against HSE06 with spin–orbit coupling, r²SCAN's mean masses were 8% off for the electrons of 12 semiconductors and 13% off for the holes of nine, which were mostly too light."}, "notes": ["A carrier's mass is the harmonic mean over directions.", "The distance to the next band is the least at one k-point, among the states within 0.1 eV of the edge.", "The remaining notes are on the crystal's structure and ground state.", "The gap in r²SCAN+rVV10 is typically 20 to 30% too narrow, by our tests."], "values": {"electron_mass_mₑ": 0.55, "electron_masses_by_direction_mₑ": {"at 3° from the normal to the bc plane": 0.32, "along b": 0.47, "at 3° from c": 3.8}, "electron_density_of_states_mass_mₑ": 0.84, "effective_density_of_conduction_states_at_300_K_per_cm3": 1.9e+19, "conduction_bottom_at": "Γ", "distance_to_the_next_conduction_band_eV": 0.51, "hole_mass_mₑ": 2.4, "hole_masses_by_direction_mₑ": {"at 22° from [10−1]": 1.6, "along b": 2.9, "at 6° from [101]": 3.4}, "hole_density_of_states_mass_mₑ": 3.4, "effective_density_of_valence_states_at_300_K_per_cm3": 1.6e+20, "valence_top_at": "Γ", "distance_to_the_next_valence_band_eV": 0.04}, "structure": {"cell": {"a": 9.202, "b": 10.264, "c": 6.902, "beta": 99.05}, "sites": [["Cs", "2a", 0, 0, 0], ["Sc", "2b", 0, 0.6018, 0.5], ["P", "4c", 0.1956, 0.2467, 0.5875], ["Se", "2b", 0, 0.1067, 0.5], ["Se", "4c", 0.1271, 0.413, 0.7475], ["Se", "4c", 0.1576, 0.6269, 0.2046], ["Se", "4c", 0.2021, 0.7767, 0.6728]], "relaxed_in": "r²SCAN+rVV10", "starting_structure": "a calculated one from the Open Quantum Materials Database"}, "ground_state": {"method": "r²SCAN+rVV10", "program": "dft", "energy_above_hull_meV_per_atom": 0, "magnetic_order": "none"}, "run_times": {"this_property": ["r²SCAN+rVV10 single point with band energies, 6 runs (11 atoms, 36 k-points): from 14 s (bands at 52 k-points) to 45 s (bands at 188 k-points) on 16 vCPUs, summing to 3.2 min.", "BoltzTraP2, band interpolation and Boltzmann transport (11 atoms, 6 bands, 750 irreducible k-points): 25 s on 4 vCPUs (AMD EPYC).", "Together these used 53 vCPU-minutes."]}}